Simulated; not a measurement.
{"formula": "Ag8SF6", "space_group": "R-3", "property": "Seebeck coefficient against doping and temperature", "of": {"carriers": "electrons"}, "method": {"name": "Boltzmann equation at a constant relaxation time, on r²SCAN's bands with spin–orbit coupling", "program": "The DFT code and BoltzTraP2 26.3.1", "known_error": "In our tests on 18 doped crystals with gaps under 1 eV in r²SCAN, it missed 76 measured coefficients by 24 μV/K in the median, and nine in ten by under 100."}, "notes": ["BoltzTraP2 interpolated the bands from 175 k-points that symmetry leaves distinct, and misses further points near the edges by about 1 meV.", "The undoped values hang on the gap, and the coefficient above all on the assumption that electrons and holes have the same relaxation time. At 300 K they hold only for a perfect crystal, since a real one's defects can outnumber so few carriers.", "Each mass is that of one parabolic band with as many electrons and the same conductivity or Seebeck coefficient. Those are of the electrons alone, and count the undoped crystal's own among them.", "The values without an axis are for grains of all orientations side by side.", "While one sign of carrier conducts, the coefficient depends on how the relaxation time changes with energy, and not on its length. The second set of values has scattering in proportion to the density of states, which in doped crystals missed measurements by more, nearly always falling short, and sometimes had the wrong sign.", "The highest power factor is sought among the dopings of 10¹⁷ to 10²¹ per cm³ that give the coefficient the carriers' own sign, and leave the Fermi level within 0.5 eV of the gap.", "Doping only moves the Fermi level in the static crystal's bands, which is crude at 10²¹ per cm³. Phonon drag and polarons are left out, and whether the crystal can be so doped or so heated isn't calculated.", "The remaining notes are on the crystal's structure and ground state.", "r²SCAN puts Cu's and Ag's filled d levels too high, so such a compound's gap is typically 1 to 2 eV too narrow, and can close."], "caution": "Some of these results are doubtful; see the notes after them.", "values": {"net_doping_per_cm3": [1e+18, 1e+19, 1e+20, 1e+21], "seebeck_coefficient_microvolt_per_K": {"300 K": [-366, -183, -57, null], "600 K": [-189, -226, -108, null], "900 K": [-146, -160, -143, null]}, "seebeck_coefficient_with_scattering_by_density_of_states_microvolt_per_K": {"300 K": [-313, -136, -30, null], "600 K": [-256, -200, -65, null], "900 K": [-186, -175, -96, null]}, "seebeck_coefficient_by_axis_microvolt_per_K": {"a": {"300 K": [-365, -181, -56, null], "600 K": [-188, -224, -106, null], "900 K": [-142, -156, -141, null]}, "c": {"300 K": [-368, -186, -59, null], "600 K": [-191, -229, -112, null], "900 K": [-153, -167, -148, null]}}, "conductivity_over_relaxation_time_1e18_per_ohm_m_s": {"300 K": [0.071, 0.69, 6.0, null], "600 K": [0.43, 0.79, 5.8, null], "900 K": [1.8, 2.0, 5.8, null]}, "conductivity_over_relaxation_time_by_axis_1e18_per_ohm_m_s": {"a": {"300 K": [0.073, 0.7, 6.0, null], "600 K": [0.43, 0.8, 5.8, null], "900 K": [1.8, 2.0, 5.8, null]}, "c": {"300 K": [0.067, 0.65, 6.0, null], "600 K": [0.41, 0.77, 5.9, null], "900 K": [1.8, 2.0, 5.9, null]}}, "undoped_seebeck_coefficient_microvolt_per_K": {"300 K": -290, "600 K": -173, "900 K": -144}, "undoped_seebeck_coefficient_with_scattering_by_density_of_states_microvolt_per_K": {"300 K": -513, "600 K": -262, "900 K": -187}, "undoped_seebeck_coefficient_by_axis_microvolt_per_K": {"a": {"300 K": -299, "600 K": -172, "900 K": -140}, "c": {"300 K": -271, "600 K": -175, "900 K": -151}}, "undoped_conductivity_over_relaxation_time_1e18_per_ohm_m_s": {"300 K": 0.0073, "600 K": 0.4, "900 K": 1.8}, "undoped_conductivity_over_relaxation_time_by_axis_1e18_per_ohm_m_s": {"a": {"300 K": 0.0075, "600 K": 0.41, "900 K": 1.8}, "c": {"300 K": 0.007, "600 K": 0.39, "900 K": 1.8}}, "undoped_carriers_of_each_sign_per_cm3": {"300 K": 8.3e+16, "600 K": 5.2e+18, "900 K": 2.6e+19}, "fermi_level_above_the_conduction_band_bottom_eV": {"300 K": [-0.04, 0.03, 0.18, null], "600 K": [-0.05, -0.01, 0.17, null], "900 K": [-0.01, 0.01, 0.15, null]}, "conductivity_mass_in_electron_masses": {"300 K": [0.4, 0.41, 0.47, null], "600 K": [0.44, 0.44, 0.48, null], "900 K": [0.47, 0.48, 0.5, null]}, "seebeck_mass_in_electron_masses": {"300 K": [0.38, 0.38, 0.42, null], "600 K": [0.4, 0.4, 0.43, null], "900 K": [0.42, 0.42, 0.44, null]}, "highest_power_factor_over_relaxation_time_1e10_W_per_m_K2_s": {"300 K": 2.4, "600 K": 6.9, "900 K": 13}, "doping_at_that_power_factor_per_cm3": {"300 K": 2e+19, "600 K": 7e+19, "900 K": 2e+20}, "seebeck_coefficient_at_that_power_factor_microvolt_per_K": {"300 K": -133, "600 K": -127, "900 K": -114}, "gap_of_these_bands_eV": 0.3}, "structure": {"cell": {"a": 9.151, "c": 9.879}, "sites": [["Ag", "6c", 0, 0, 0.3502], ["Ag", "18f", 0.0204, 0.2249, 0.1441], ["S", "3a", 0, 0, 0], ["F", "18f", 0.0227, 0.2583, 0.6162]], "relaxed_in": "r²SCAN", "starting_structure": "a calculated one from the Alexandria database"}, "ground_state": {"method": "r²SCAN", "program": "dft", "energy_above_hull_meV_per_atom": 11, "magnetic_order": "none"}, "notes_on_the_results": {"notes": ["The undoped crystal's own electrons and holes change the coefficient by 10 μV/K or more up to 10¹⁹ per cm³ at 600 K and up to 10¹⁹ at 900 K, and the second set's often at heavier doping and lower temperature too. Those values hang on the gap, and on giving electrons and holes the same relaxation time. r²SCAN usually makes a gap too narrow. HSE06 gives these bands a gap of 1.08 eV.", "The bands have a gap of 0.30 eV, against a gap of 0.31 eV without spin–orbit coupling.", "Within 0.3 eV of their bottom, the conduction bands have minima at Γ (one valley).", "A null Seebeck coefficient at one doping is where the Fermi level would lie over 0.5 eV beyond the gap, which wasn't calculated."]}, "run_times": {"this_property": ["r²SCAN+SOC single point with band energies, 3 runs (15 atoms, 81 k-points): from 30 s (bands at 32 k-points) to 78 s (bands at 160 k-points) on 16 vCPUs (Intel Xeon), summing to 2.4 min.", "BoltzTraP2, band interpolation and Boltzmann transport (15 atoms, 5 bands, 175 irreducible k-points): 3 s on 4 vCPUs (Intel Xeon).", "BoltzTraP2, band interpolation and search for valleys (15 atoms, 5 bands, 175 irreducible k-points): 2 s on 4 vCPUs (Intel Xeon).", "Together these used 38 vCPU-minutes."]}}